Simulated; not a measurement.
{"material": "amorphous Ta₄₃Zr₃₅La₂₂ oxide", "nominal_atomic_percent": {"La": 7.09, "O": 67.79, "Ta": 13.85, "Zr": 11.27}, "how_its_cells_were_made": "The learned potential PET-MAD-S 1.6 cooled 6 melts of about 99 atoms (starting temperature 4100 to 4500 K) at 90 to 99 K/ps, with its pressure corrected to DFT's, to 45% of their starting temperature, and then to 300 K in a few ps. VASP, in r²SCAN+rVV10 without spin, then relaxed each glass's atoms and volume at 0 K. Springs kept the hot anions from pairing. So fast a quench leaves more disorder than a real glass has, and the composition may really crystallise or unmix.", "cell": "Number 3 of 6. One cell's values scatter about the glass's.", "atoms_in_the_cell": {"La": 7, "O": 67, "Ta": 13, "Zr": 12}, "structure": {"method": "A learned potential's quench, last relaxed in r²SCAN+rVV10 by our DFT code.", "cubic_cell_side_angstrom": 11.053, "positions_angstrom": {"La": [[7.66, 4.47, 8.71], [8.37, 0.37, 7.11], [0.7, 3.24, 1.9], [1.65, 6.38, 10.23], [3.96, 3.2, 10.82], [0.79, 2.89, 8.81], [6.32, 3.17, 5.08]], "O": [[8.42, 6.49, 7.32], [5.06, 8.74, 5.24], [3.94, 5.7, 9.35], [8.31, 3.1, 10.78], [9.14, 6.49, 9.85], [10.75, 2.13, 6.79], [5.1, 10.07, 0.07], [3.09, 2.97, 2.01], [7.28, 9.67, 5.88], [10.26, 10.66, 10.76], [6.09, 9.73, 2.97], [9.3, 10.16, 3.28], [0.19, 8.57, 9.28], [0.42, 8.95, 2.91], [0.87, 7.0, 1.21], [2.34, 4.78, 7.35], [0.02, 4.92, 5.61], [9.44, 8.56, 0.97], [6.45, 7.46, 10.77], [0.34, 6.28, 8.31], [2.47, 1.88, 6.48], [10.1, 10.99, 5.47], [5.39, 0.9, 9.03], [1.61, 1.4, 3.68], [9.86, 4.22, 7.97], [9.0, 1.21, 9.11], [4.0, 2.99, 4.33], [3.72, 10.95, 4.58], [5.59, 1.16, 6.32], [0.74, 0.38, 8.5], [8.55, 8.95, 8.11], [8.36, 5.32, 1.48], [7.67, 0.95, 4.74], [4.87, 3.53, 7.45], [10.51, 5.15, 2.79], [6.17, 4.72, 10.69], [4.15, 5.27, 1.12], [7.14, 7.0, 4.96], [3.02, 2.09, 9.08], [10.33, 2.35, 4.4], [2.03, 5.34, 3.2], [3.74, 0.38, 1.69], [3.13, 8.88, 2.95], [9.92, 7.28, 3.94], [8.23, 2.43, 2.56], [3.13, 7.14, 6.58], [2.81, 9.88, 9.91], [1.38, 7.49, 4.69], [1.69, 4.18, 10.79], [1.37, 10.03, 5.44], [7.98, 2.89, 6.84], [4.67, 6.8, 3.17], [5.71, 8.98, 8.32], [5.78, 2.16, 0.83], [7.4, 7.36, 2.45], [10.92, 2.29, 10.92], [3.67, 10.76, 7.57], [10.32, 0.92, 1.93], [6.11, 4.38, 2.97], [4.58, 5.19, 5.28], [1.26, 10.1, 0.8], [10.67, 7.93, 6.54], [7.9, 0.3, 0.81], [5.56, 1.2, 3.35], [8.45, 4.42, 4.85], [3.62, 7.7, 0.17], [5.85, 6.23, 7.6]], "Ta": [[0.63, 6.64, 2.99], [4.04, 1.66, 7.5], [9.16, 1.12, 3.59], [3.52, 1.45, 3.33], [9.76, 7.48, 8.25], [10.44, 9.97, 1.66], [0.85, 10.21, 9.81], [6.03, 7.88, 3.67], [9.75, 3.65, 6.18], [4.16, 5.44, 7.06], [4.92, 6.34, 10.82], [9.21, 1.41, 10.89], [4.65, 10.24, 9.14]], "Zr": [[0.9, 1.0, 5.55], [1.18, 6.29, 6.49], [6.94, 7.94, 6.96], [5.82, 10.78, 4.87], [8.22, 7.09, 0.49], [7.1, 3.66, 1.32], [6.01, 0.25, 1.45], [8.58, 5.88, 3.52], [2.99, 8.88, 4.91], [3.21, 9.52, 1.08], [4.01, 4.78, 3.18], [10.64, 9.08, 4.82]]}}, "density": {"method": "The volume that VASP's r²SCAN+rVV10 gave after the learned potential's quench.", "known_error": "It was 4% from the measured density (root mean square) in 45 oxide glasses and dense films.", "g_per_cm3": 6.75}, "thermal_conductivity": {"method": "Calculated by the harmonic theory of Allen and Feldman, in r²SCAN+rVV10 without spin, by our plane-wave PAW DFT code. That relaxed the cell's atoms again at its volume, to 0.003 eV/Å, and found its force constants by perturbation theory, at 500 eV and Γ. They were interpolated to 4×4×4 wavevectors, with the long-ranged forces of the Born charges. A mode's diffusivity sums its couplings to the others by the heat flux, and we gave that sum's delta function a Gaussian's standard deviation of 1 meV, which is four spacings of the lower half of the modes. The modes have Bose–Einstein statistics, and the structure is frozen at every temperature. Anharmonicity, the long free paths of sound waves, any electrons' heat and a film's interfaces are left out.", "known_error": "It usually reads low, and it failed its check on films. For about 55 bulk oxide glasses at room temperature, it gave a median 0.8 of the measured value, and 0.65 to 1.1 for eight in ten. About a quarter of those were measured as diffusivities, which we multiplied by our own heat capacities. For 19 oxide and nitride films the median was 0.8 too, but that range was 0.5 to 1.6, and it predicted the changes between one laboratory's films no better than assuming none. In–Zn and In–Ga–Zn oxides read 0.45 to 0.75, and no oxide of Hf or Zr could be checked. Other temperatures are nearly unchecked, and the cold values can be much lower still, as Si₃N₄'s was at 100 K.", "at_300_k_w_per_m_k": 0.797, "along_x_y_and_z_at_300_k_w_per_m_k": [0.836, 0.787, 0.767], "by_temperature_w_per_m_k": {"100 K": 0.409, "150 K": 0.558, "200 K": 0.665, "250 K": 0.742, "300 K": 0.797, "400 K": 0.866, "500 K": 0.904, "600 K": 0.927}}, "dielectric_response": {"method": "Perturbation theory in r²SCAN+rVV10 by our DFT code, on a shifted 2×2×2 mesh, with the ions' part from the harmonic modes at Γ. One soft mode can dominate that part in a cell.", "known_error": "These weren't themselves checked against measurements. In 356 oxide cells both constants were a median 2% above those of a method in VASP, whose static constant erred by about 25% against measured oxides. That one was 1.6 to 1.8 times too high for five of nine films with much La or Zr, and only 0.4 to 0.6 of the four highest measured constants, those of Nb₂O₅, SrTa₂O₆, LaLuO₃ and a bismuth borate.", "electronic_dielectric_constant": 4.4, "static_dielectric_constant": 22.8, "mean_born_charges_e": {"La": 4.35, "O": -2.52, "Ta": 5.78, "Zr": 5.3}}, "run_times": ["r²SCAN+rVV10 relaxation, perturbation theory with a field and Allen–Feldman sums in our DFT code (99 atoms): 758 s on 16 vCPUs (AMD EPYC)."]}